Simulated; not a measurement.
{"formula": "C15H15F2N3O4S", "space_group": "P-1", "property": "orbital make-up of the electronic states", "method": {"name": "r²SCAN+rVV10, with Löwdin's projections of the states", "program": "our DFT code", "known_error": "In our tests on 61 crystals, our DFT code and VASP agreed within 0.05 eV on a centre and 1 point on a share nine times in ten, but another choice of orbitals often changes a share by 10 to 60% of itself, and typically moves a centre by 0.1 eV, or by 0.3 for an early metal's d and 0.7 for a metal's p."}, "notes": ["Our DFT code projects the states on free atoms' orbitals, made orthogonal by Löwdin's method, and our own script averages over energy, so counts and shares are approximate.", "A shell's centre is the mean energy of the middle 80% of its filled states, over all its element's atoms, and its marks are the means around their 10% and 90% points. Its count includes its share of the bonds, so a formally empty shell has one too.", "Energies are from the valence-band top, and states are counted down to −12 eV. A shell may have gaps between its marks, so its centre is a mean and needn't be a level. Weight in a distant band can pull a mark far out, and the centre too.", "The shares of the highest filled and the lowest empty state are means over any states that are degenerate with them. Those within 0.3 eV can differ, since a flatter band nearby can outweigh that state.", "The rest of the states lies in shells that aren't named, such as most elements' outer s, or in no orbital, as between the atoms.", "The remaining notes are on the crystal's structure and ground state.", "In a crystal of molecules, the gap in r²SCAN+rVV10 was typically 35 to 45% narrower than by G₀W₀ in our tests."], "caution": "Some of these results are doubtful; see the notes after them.", "structure": {"cell": {"a": 8.926, "b": 9.444, "c": 10.515, "alpha": 69.98, "beta": 79.38, "gamma": 69.26}, "sites": [["C", "2i", 0.0875, 0.2443, 0.4813], ["C", "2i", 0.1051, 0.8046, 0.1377], ["C", "2i", 0.1049, 0.3216, 0.3445], ["C", "2i", 0.1312, 0.0809, 0.5361], ["C", "2i", 0.1708, 0.2303, 0.255], ["C", "2i", 0.1926, 0.9967, 0.4435], ["C", "2i", 0.2145, 0.0646, 0.3054], ["C", "2i", 0.2297, 0.2514, 0.0118], ["C", "2i", 0.2834, 0.4847, 0.6545], ["C", "2i", 0.2964, 0.3453, 0.7644], ["C", "2i", 0.3307, 0.4773, 0.5243], ["C", "2i", 0.3624, 0.1966, 0.7406], ["C", "2i", 0.3883, 0.7446, 0.9889], ["C", "2i", 0.396, 0.3289, 0.5028], ["C", "2i", 0.4128, 0.1894, 0.6101], ["H", "2i", 0.022, 0.1842, 0.8516], ["H", "2i", 0.0698, 0.45, 0.3087], ["H", "2i", 0.1171, 0.023, 0.6438], ["H", "2i", 0.1202, 0.9116, 0.1439], ["H", "2i", 0.1723, 0.6983, 0.2124], ["H", "2i", 0.179, 0.4301, 0.0957], ["H", "2i", 0.2183, 0.4788, 0.8955], ["H", "2i", 0.2342, 0.5988, 0.6735], ["H", "2i", 0.2683, -0.009, 0.2398], ["H", "2i", 0.3193, 0.5841, 0.4396], ["H", "2i", 0.374, 0.089, 0.824], ["H", "2i", 0.4008, 0.8459, 0.0087], ["H", "2i", 0.4271, 0.6362, 0.0726], ["H", "2i", 0.4525, 0.7307, 0.893], ["H", "2i", 0.4637, 0.0758, 0.5909], ["O", "2i", 0.1584, 0.6341, 0.9731], ["O", "2i", 0.2452, 0.1141, 0.0208], ["O", "2i", 0.4201, 0.4446, 0.2722], ["O", "2i", 0.4843, 0.8116, 0.6494], ["N", "2i", 0.1952, 0.3114, 0.1192], ["N", "2i", 0.2448, 0.366, 0.8905], ["N", "2i", 0.447, 0.3198, 0.3676], ["S", "2i", 0.1794, 0.7872, 0.9717], ["F", "2i", 0.025, 0.3326, 0.5667], ["F", "2i", 0.2341, 0.837, 0.4906]], "relaxed_in": "r²SCAN+rVV10", "starting_structure": "a measured one from the Crystallography Open Database"}, "values": {"filled_shells": {"C 2p": {"electrons_per_atom": 2.7, "centre_eV": -5.24, "lower_mark_eV": -9.6, "upper_mark_eV": -1.1}, "H 1s": {"electrons_per_atom": 0.6, "centre_eV": -6.1, "lower_mark_eV": -9.9, "upper_mark_eV": -3.7}, "O 2p": {"electrons_per_atom": 4.6, "centre_eV": -3.45, "lower_mark_eV": -8.1, "upper_mark_eV": -1.1}, "N 2p": {"electrons_per_atom": 3.1, "centre_eV": -6.47, "lower_mark_eV": -10.1, "upper_mark_eV": -1.1}, "S 3p": {"electrons_per_atom": 2.7, "centre_eV": -4.66, "lower_mark_eV": -6.7, "upper_mark_eV": -0.6}, "F 2p": {"electrons_per_atom": 5.3, "centre_eV": -6.09, "lower_mark_eV": -9.6, "upper_mark_eV": -3.4}}, "shares_within_0.3_eV_of_the_valence_band_top_percent": {"C 2p": 62, "N 2p": 32, "O 2p": 5, "F 2p": 1, "the rest": 1}, "shares_within_0.3_eV_of_the_conduction_band_bottom_percent": {"O 2p": 40, "C 2p": 28, "N 2p": 28, "the rest": 3}, "shares_of_the_highest_filled_state_percent": {"C 2p": 63, "N 2p": 31, "O 2p": 4, "F 2p": 1, "the rest": 1}, "shares_of_the_lowest_empty_state_percent": {"O 2p": 39, "C 2p": 31, "N 2p": 27, "the rest": 3}}, "ground_state": {"method": "r²SCAN+rVV10", "program": "our DFT code", "energy_above_hull_meV_per_atom": 330, "magnetic_order": "none"}, "notes_on_the_results": {"notes": ["What a shell has below the lowest energy that is counted, as in the 2s bands of N, O and F, is left out, so its count can be short. That limit may run through a band here, so the marks and centres of N 2p may depend on it."]}, "run_times": {"this_property": ["Our DFT code, r²SCAN+rVV10 single point with density of states (80 atoms, 3×3×3 k-mesh, 294-point k-mesh for the density of states): 8.2 min on 16 vCPUs (Intel Xeon)."]}}